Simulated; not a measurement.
{"formula": "Rb2NaMoF6", "space_group": "Fm-3m", "property": "surface energy and band edges", "of": {"face": "(1 0 0)", "termination": "half a plane of Rb, with F at 0.09 Å beneath it as cut"}, "method": {"name": "r²SCAN+U (U = 2.7 eV on Mo) on a slab, with HSE06 for the band edges that are marked so", "program": "dft", "known_error": "Magnets with a gap are untested, and on ten faces of other crystals ionisation energies were on average 0.8 eV too low in r²SCAN and 0.4 eV off in HSE06, and up to 1.7 and 1.1 too low. No slab in those tests had a U."}, "notes": ["The slab was started in the crystal's magnetic order, and no other was tried at the face.", "The moments are sizes, for each element's outermost atoms, however deep those lie. Each is within a sphere whose radius is about 0.4 of its atom's shortest bond, so a change in that bond at the face changes the value by that alone.", "The cut leaves half of one plane on each side, and a face that ends in a whole plane can have very different values.", "The cut breaks 32.3 Rb–F (3.05 Å) and 5.4 Na–F (2.25 Å) bonds per nm², for the two new faces together.", "With a U, the d or f electrons at a face may have several states, and no other was sought.", "The slab is bare and stoichiometric. A learned potential (PET-OMat) chose its cut and starting positions, from which r²SCAN+U relaxed it, with its middle held. A reconstruction may have been missed.", "The remaining notes are on the crystal's structure and ground state.", "The gap in r²SCAN+U may be too narrow, but a U on Mo or W can also open a gap in a crystal that is really a metal.", "r²SCAN+U can choose the wrong magnetic order, or give one to a crystal that really has none."], "caution": "The crystal's structure or ground state is in some doubt; see the notes after the results.", "values": {"surface_energy_J_per_m2": 0.47, "ionisation_energy_eV": 4.14, "electron_affinity_eV": -0.47, "ionisation_energy_hse06_eV": 3.88, "electron_affinity_hse06_eV": -0.61, "tensile_surface_stress_averaged_over_directions_N_per_m": 0.5, "outer_atoms_move_out_from_slab_middle_A": {"Rb": -0.21}, "moment_within_spheres_of_topmost_atoms_μB": {"Mo": 1.71}, "their_moment_within_spheres_in_the_crystal_μB": {"Mo": 1.74}}, "structure": {"cell": {"a": 8.618}, "sites": [["Rb", "8c", 0.25, 0.25, 0.25], ["Na", "4a", 0, 0, 0], ["Mo", "4b", 0.5, 0.5, 0.5], ["F", "24e", 0.2607, 0, 0]], "relaxed_in": "r²SCAN+U (U = 2.7 eV on Mo)", "starting_structure": "a measured one from the Crystallography Open Database", "slab": {"atoms": 50, "thickness_A": 21.5, "surface_cell": {"a": 6.09, "b": 6.09, "gamma": 90.0}}}, "ground_state": {"method": "r²SCAN+U", "program": "dft", "energy_above_hull_meV_per_atom": 0, "magnetic_order": "ferromagnetic", "kind_of_order_is_decided_in_this_method": false}, "notes_on_the_results": {"notes": ["The slab's lowest empty level lies 0.9 eV below the crystal's conduction band. It isn't counted as a state of the face, since it is bound by under 0.7 eV, if at all, and so probably spreads into the vacuum.", "The remaining notes are on the crystal's structure and ground state.", "The magnetic order is undecided, since the lowest states are too close to rank with confidence.", "The gap depends on the order: in r²SCAN+U and on the same k-points, another state, with opposed spins and no net moment, has a gap that is 0.12 eV wider."]}, "run_times": {"this_property": ["The learned potential PET-OMat, first guess at the structure, which DFT may not use (10 atoms): 8 s on 4 vCPUs (AMD EPYC).", "The learned potential PET-OMat, screening and relaxations of candidate slabs, 3 runs (at most 96 atoms): from 61 s (1 face) to 3.5 min (8 faces) on 16 vCPUs (AMD EPYC), summing to 6.3 min.", "r²SCAN+U relaxation in a fixed cell, 6 runs (spin-polarised, cell with vacuum): from 28 s (50 atoms, 9 k-points, 4 steps) to 2.5 min (100 atoms, 6 k-points, 3 steps) on 16 vCPUs (Intel Xeon), summing to 6.4 min.", "r²SCAN+U single point, 7 runs (spin-polarised, cell with vacuum): from 30 s (30 atoms, 16 k-points) to 2.1 min (100 atoms, 8 k-points) on 16 vCPUs, summing to 7.5 min.", "r²SCAN+U single point, 5 runs (spin-polarised): from 19 s (10 atoms, 96 k-points) to 75 s (40 atoms, 4 k-points, cell with vacuum) on 4 vCPUs (Intel Xeon), summing to 3.2 min.", "r²SCAN+U single point with band energies, 3 runs (spin-polarised, cell with vacuum): from 71 s (60 atoms, 12 k-points, bands at 16 k-points) to 5.0 min (100 atoms, 8 k-points, bands at 14 k-points) on 16 vCPUs, summing to 7.8 min.", "r²SCAN+U single point with band energies, 2 runs (10 atoms, bands at 1 k-point, spin-polarised): 7 s (3×3×3 k-mesh) and 9 s (4×4×4 k-mesh) on 4 vCPUs (Intel Xeon).", "HSE06 single point with band energies (10 atoms, 3×3×3 k-mesh, bands at 3 k-points, spin-polarised): 13 s on 16 vCPUs (Intel Xeon).", "PBEsol+U single point (10 atoms, 16 k-points, spin-polarised): 6 s on 4 vCPUs (AMD EPYC).", "HSE06 single point (10 atoms, 3×3×3 k-mesh, spin-polarised): 12 s on 16 vCPUs (AMD EPYC).", "HSE06 single point, 3 runs (4 k-points, spin-polarised, cell with vacuum): from 51 s (30 atoms) to 3.1 min (60 atoms) on 16 vCPUs (Intel Xeon), summing to 6.2 min.", "Together these used 9.5 vCPU-hours.", "These runs were for 3 cuts of its faces together."]}}